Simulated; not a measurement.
{"formula": "Sr2CoPdO6", "space_group": "P-1", "property": "relaxed structure and formation energy", "method": {"name": "r²SCAN+U (U = 2.3 eV on Co)", "program": "dft", "known_error": "On oxides and halides with a U in our tests, it missed measured formation enthalpies by 0.03 eV per atom and volumes by 1% on average. Its competing phases and elements may have used any of our builds. Put on one zero, their energies agreed within 0.13 meV per atom in nine of ten, but about one magnetic run in fifty ended in another state."}, "notes": ["A learned potential took the relaxation's first steps, and DFT finished it. No distortion of lower symmetry was looked for, except any that an order of spins or orbitals brings, so the crystal may be unstable against one.", "The hull is built from a list of measured and predicted phases of these elements, in the same method. Most of those were relaxed by a learned potential and then loosely by DFT, which in a few left the potential's cell as it was.", "The energies of the metals with a U, and of O₂, F₂ and Cl₂, each have a shift that is fitted to measured formation enthalpies.", "The states at the Fermi level are averaged over about 0.1 eV.", "A label such as O1 counts that element's sites, in the structure's order.", "Our list of phases has no other structure of this formula, so none was compared.", "r²SCAN+U can choose the wrong magnetic order, or give one to a crystal that really has none."], "caution": "Some of these results are doubtful; see the notes after them.", "structure": {"cell": {"a": 5.457, "b": 5.6, "c": 5.49, "alpha": 59.4, "beta": 61.52, "gamma": 60.46}, "sites": [["Sr", "2i", 0.2528, 0.2464, 0.2492], ["Co", "1a", 0, 0, 0], ["Pd", "1h", 0.5, 0.5, 0.5], ["O", "2i", 0.1952, 0.3068, 0.7404], ["O", "2i", 0.2758, 0.7743, 0.7208], ["O", "2i", 0.2769, 0.7913, 0.2072]], "relaxed_in": "r²SCAN+U (U = 2.3 eV on Co)", "before_relaxation": {"source": "a calculated one from the Alexandria database", "space_group": "P-1", "cell": {"a": 5.539, "b": 5.544, "c": 5.566, "alpha": 60.83, "beta": 60.91, "gamma": 61.4}, "sites": [["Sr", "2i", 0.2517, 0.248, 0.2502], ["Co", "1a", 0, 0, 0], ["Pd", "1h", 0.5, 0.5, 0.5], ["O", "2i", 0.184, 0.3036, 0.7561], ["O", "2i", 0.2552, 0.8072, 0.7024], ["O", "2i", 0.2982, 0.7661, 0.1926]]}}, "values": {"formation_energy_eV_per_atom": -1.763, "energy_above_hull_meV_per_atom": 71, "band_gap_eV": 0.0, "states_at_fermi_level_per_eV_per_atom": 0.76, "unenhanced_sommerfeld_coefficient_mJ_per_K2_per_mol_of_atoms": 1.79, "density_g_per_cm3": 6.05, "volume_Å3_per_atom": 11.98, "magnetic_order": "antiferromagnetic", "kind_of_order_is_decided_in_this_method": true, "net_moment_μB_per_formula_unit": 0.0, "dimensions_of_bonding": 3, "is_polar": false, "nearest_neighbours_Å": {"Co–O": 1.87, "Pd–O": 1.98, "Sr–O": 2.49}, "neighbours": {"Sr": "12 O at 2.49 to 3.08 Å [SrO₁₂ cuboctahedron]", "Co": "6 O (2 at 1.87, 2 at 2.00 and 2 at 2.03 Å) [CoO₆ octahedron]", "Pd": "6 O (2 at 1.98 and 4 at 1.99 Å) [PdO₆ octahedron]", "O1": "1 Pd at 1.98 Å, 1 Co at 2.00 Å (Pd–O–Co 162°) and 4 Sr at 2.49 to 3.08 Å", "O2": "1 Pd at 1.99 Å, 1 Co at 2.03 Å (Pd–O–Co 169°) and 4 Sr at 2.59 to 2.91 Å", "O3": "1 Co at 1.87 Å, 1 Pd at 1.99 Å (Co–O–Pd 164°) and 4 Sr (1 at 2.60, 1 at 2.61 and 2 at 3.01 Å)"}, "shortest_distances_of_other_pairs_Å": {"Sr–Co": 3.36, "Sr–Pd": 3.37, "Sr–Sr": 3.81, "Co–Pd": 3.82}, "lowest_mixture_of_other_formulas": [{"formula": "Sr7Pd4O15", "space_group": "Pc", "share_of_atoms": 0.4, "formation_energy_eV_per_atom": -2.07, "structure_is_by_analogy": true}, {"formula": "SrCo3O6", "space_group": "C2", "share_of_atoms": 0.333, "formation_energy_eV_per_atom": -1.619, "structure_is_by_analogy": true}, {"formula": "Sr2Pd3O8", "space_group": "C2/m", "share_of_atoms": 0.167, "formation_energy_eV_per_atom": -1.48, "structure_is_from": "Alexandria"}, {"formula": "SrO2", "space_group": "C2/c", "share_of_atoms": 0.1, "formation_energy_eV_per_atom": -2.196, "structure_is_from": "OQMD"}], "energy_above_that_mixture_meV_per_atom": 71}, "notes_on_the_results": {"notes": ["Through its 12 O, Sr shares faces with 6 Sr, 4 Co and 4 Pd, and corners with 12 Sr. Through its 6 O, Co shares faces with 8 Sr, and corners with 6 Pd. Through its 6 O, Pd shares faces with 8 Sr, and corners with 6 Co.", "The formation energy is relative to fcc Sr (ferromagnetic in r²SCAN, unlike the real metal; the moments lower that metal by about 8 meV per Sr atom), Co's fitted energy, fcc Pd (ferromagnetic in r²SCAN, unlike the real metal; the moments lower that metal by about 10 meV per Pd atom) and O₂'s fitted energy.", "The SrO₂ in the mixture lies 9 meV per atom below a measured form, which is in space group I4/mmm (COD 1010114).", "Occupations of the d shells' natural orbitals, out of 1 for each spin, with U = 2.3 eV on Co: Co, majority 1.00 × 3, 0.96, 0.94 and minority 0.99, 0.38, 0.22 × 2, 0.21.", "The electrons with a U may settle in several states, and this is the lowest that a search found in this cell.", "The crystal comes out as a metal with its U, which suits insulators: a U favours moments, and an order of charges or orbitals that would open a gap can be missed."]}, "run_times": {"relaxation_and_ground_state": ["The learned potential PET-OMat, first guess at the structure, which DFT may not use (10 atoms): 13 s on 4 vCPUs (AMD EPYC).", "r²SCAN+U single point, 6 runs: from 16 s (10 atoms, 6×6×6 k-mesh, light settings) to 25 s (10 atoms, 100 k-points, spin-polarised) on 4 vCPUs (Intel Xeon), summing to 2.2 min.", "r²SCAN+U single point, 12 runs (spin-polarised, light settings): from 10 s to 38 s (both of those: 20 atoms, 108 k-points) on 16 vCPUs, summing to 3.5 min.", "r²SCAN+U search for the lowest filling of the orbitals, 2 runs (spin-polarised, light settings): 32 s (20 atoms, 12 k-points) and 97 s (10 atoms, 3×3×3 k-mesh) on 4 vCPUs (Intel Xeon).", "r²SCAN+U relaxation, 6 runs (spin-polarised): from 33 s (10 atoms, 7×7×7 k-mesh, 9 steps) to 2.6 min (20 atoms, 405 k-points, 2 steps) on 16 vCPUs, summing to 8.1 min.", "r²SCAN+U single point (10 atoms, 6×6×6 k-mesh, spin-polarised, light settings): 74 s on 16 vCPUs (Intel Xeon).", "r²SCAN+U single point with band energies (20 atoms, 405 k-points, bands at 436 k-points, spin-polarised): 3.3 min on 16 vCPUs (Intel Xeon).", "Together these used 4.6 vCPU-hours."]}}